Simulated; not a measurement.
{"material": "amorphous Hf₆₀W₄₀ oxide", "nominal_atomic_percent": {"Hf": 17.65, "O": 70.59, "W": 11.76}, "how_its_cells_were_made": "The learned potential PET-MAD-S 1.6 cooled 6 melts of about 102 atoms (starting temperature 4400 to 4500 K) at 96 to 99 K/ps, with its pressure corrected to DFT's, to 45% of their starting temperature, and then to 300 K in a few ps. VASP, in r²SCAN+rVV10 without spin, then relaxed each glass's atoms and volume at 0 K. Springs kept the hot anions from pairing. So fast a quench leaves more disorder than a real glass has, and the composition may really crystallise or unmix.", "cell": "Number 4 of 6. One cell's values scatter about the glass's.", "atoms_in_the_cell": {"Hf": 18, "O": 72, "W": 12}, "structure": {"method": "A learned potential's quench, last relaxed in r²SCAN+rVV10 by our DFT code.", "cubic_cell_side_angstrom": 11.288, "positions_angstrom": {"Hf": [[8.24, 4.35, 3.85], [8.99, 10.98, 3.53], [3.23, 2.94, 0.74], [4.8, 4.09, 3.56], [6.33, 10.78, 10.52], [10.36, 2.61, 1.99], [5.71, 1.31, 4.24], [1.24, 4.89, 2.71], [3.51, 11.06, 8.56], [6.32, 2.59, 9.48], [6.32, 9.91, 2.38], [2.84, 8.15, 7.08], [1.71, 4.57, 8.77], [6.63, 2.03, 1.34], [4.27, 8.38, 0.01], [9.66, 9.76, 0.11], [5.66, 6.31, 5.67], [5.76, 9.85, 5.62]], "O": [[2.86, 9.77, 0.8], [10.59, 7.86, 10.81], [2.31, 0.44, 10.23], [10.04, 2.02, 11.27], [3.74, 5.09, 8.85], [8.7, 5.79, 2.28], [4.49, 9.84, 9.9], [5.13, 2.78, 11.23], [8.36, 3.01, 2.06], [0.26, 4.84, 7.09], [0.07, 2.32, 5.9], [4.01, 2.4, 4.77], [7.86, 6.67, 0.1], [5.04, 8.15, 4.91], [1.91, 9.14, 3.4], [0.94, 3.33, 1.51], [1.85, 6.69, 8.17], [8.36, 3.33, 9.23], [3.77, 1.2, 7.08], [5.74, 0.14, 1.07], [11.03, 8.34, 8.4], [6.58, 5.88, 7.43], [10.46, 9.68, 4.15], [5.26, 7.37, 9.73], [7.38, 9.77, 4.22], [2.39, 3.56, 10.41], [6.33, 4.69, 2.18], [1.44, 4.44, 4.61], [2.45, 3.48, 7.19], [1.99, 9.22, 8.72], [4.4, 8.67, 2.33], [6.31, 0.56, 6.01], [3.22, 4.27, 2.24], [10.36, 1.0, 2.97], [4.53, 6.14, 3.68], [9.6, 8.26, 1.66], [7.72, 1.2, 8.14], [8.41, 10.4, 1.65], [2.48, 1.17, 1.58], [4.1, 9.8, 7.01], [7.18, 0.79, 2.99], [1.44, 0.12, 7.81], [10.93, 10.58, 9.75], [2.29, 7.67, 10.77], [6.11, 9.09, 0.45], [5.02, 6.54, 0.78], [8.18, 10.07, 10.19], [2.38, 6.71, 2.48], [0.06, 7.03, 4.27], [6.62, 3.17, 4.32], [4.6, 4.59, 5.62], [7.3, 1.42, 10.83], [4.4, 6.98, 7.24], [5.23, 0.81, 9.22], [5.0, 10.72, 3.93], [7.2, 5.83, 4.6], [6.8, 7.73, 2.53], [9.78, 4.85, 11.15], [6.22, 4.69, 9.85], [11.28, 3.27, 9.08], [10.52, 4.08, 3.4], [8.76, 0.77, 5.32], [9.9, 10.74, 7.27], [0.52, 5.77, 9.97], [4.95, 2.32, 2.47], [0.01, 6.1, 1.59], [5.4, 3.17, 7.7], [7.29, 9.77, 7.03], [0.12, 10.69, 0.93], [2.53, 7.55, 5.16], [0.94, 9.17, 6.29], [9.29, 4.16, 5.54]], "W": [[11.14, 3.98, 5.58], [1.83, 11.15, 0.56], [5.35, 5.87, 8.8], [0.89, 7.48, 9.65], [9.72, 6.62, 1.0], [4.0, 2.9, 6.6], [9.87, 3.39, 10.12], [6.66, 6.37, 1.44], [0.18, 10.19, 8.1], [0.59, 8.66, 4.54], [8.13, 0.09, 6.86], [3.46, 7.65, 3.5]]}}, "density": {"method": "The volume that VASP's r²SCAN+rVV10 gave after the learned potential's quench.", "known_error": "It was 4% from the measured density (root mean square) in 45 oxide glasses and dense films.", "g_per_cm3": 7.59}, "thermal_conductivity": {"method": "Calculated by the harmonic theory of Allen and Feldman, in r²SCAN+rVV10 without spin, by our plane-wave PAW DFT code. That relaxed the cell's atoms again at its volume, to 0.003 eV/Å, and found its force constants by perturbation theory, at 500 eV and Γ. They were interpolated to 4×4×4 wavevectors, with the long-ranged forces of the Born charges. A mode's diffusivity sums its couplings to the others by the heat flux, and we gave that sum's delta function a Gaussian's standard deviation of 1.1 meV, which is four spacings of the lower half of the modes. The modes have Bose–Einstein statistics, and the structure is frozen at every temperature. Anharmonicity, the long free paths of sound waves, any electrons' heat and a film's interfaces are left out.", "known_error": "It usually reads low, and it failed its check on films. For about 55 bulk oxide glasses at room temperature, it gave a median 0.8 of the measured value, and 0.65 to 1.1 for eight in ten. About a quarter of those were measured as diffusivities, which we multiplied by our own heat capacities. For 19 oxide and nitride films the median was 0.8 too, but that range was 0.5 to 1.6, and it predicted the changes between one laboratory's films no better than assuming none. In–Zn and In–Ga–Zn oxides read 0.45 to 0.75, and no oxide of Hf or Zr could be checked. Other temperatures are nearly unchecked, and the cold values can be much lower still, as Si₃N₄'s was at 100 K.", "at_300_k_w_per_m_k": 0.605, "along_x_y_and_z_at_300_k_w_per_m_k": [0.631, 0.576, 0.609], "by_temperature_w_per_m_k": {"100 K": 0.326, "150 K": 0.432, "200 K": 0.508, "250 K": 0.564, "300 K": 0.605, "400 K": 0.66, "500 K": 0.691, "600 K": 0.711}}, "dielectric_response": {"method": "Perturbation theory in r²SCAN+rVV10 by our DFT code, on a shifted 2×2×2 mesh, with the ions' part from the harmonic modes at Γ. One soft mode can dominate that part in a cell.", "known_error": "These weren't themselves checked against measurements. In 356 oxide cells both constants were a median 2% above those of a method in VASP, whose static constant erred by about 25% against measured oxides. That one was 1.6 to 1.8 times too high for five of nine films with much La or Zr, and only 0.4 to 0.6 of the four highest measured constants, those of Nb₂O₅, SrTa₂O₆, LaLuO₃ and a bismuth borate.", "electronic_dielectric_constant": 3.99, "static_dielectric_constant": 15.5, "mean_born_charges_e": {"Hf": 5.2, "O": -2.2, "W": 5.43}}, "run_times": ["r²SCAN+rVV10 relaxation, perturbation theory with a field and Allen–Feldman sums in our DFT code (102 atoms): 823 s on 16 vCPUs (AMD EPYC)."]}